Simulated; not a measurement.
{"formula": "C20H26MnN4O12S2", "space_group": "P-1", "property": "surface energy and band edges", "of": {"face": "(1 -1 0)", "terminations": ["H (out of MnC2H4N2O4), with C (out of C4O) at 0.62 Å, HN (out of H2N) at 0.86 Å, C (out of CH2) at 1.10 Å, H (out of HO2) at 1.45 Å, C (out of CH) at 1.70 Å and CH at 1.92 Å beneath it as cut", "H2O (out of CH2O), with 2 O (out of HO2) at 0.35 Å, 2 H at 0.46 Å, H at 0.57 Å, 2 H (out of CH2) at 0.76 Å, H (out of H2N) at 0.94 Å, C3O (out of C4O) at 1.17 Å, CS at 1.35 Å, MnC2H3N2O4 (out of MnC2H4N2O4) at 2.00 Å and CS at 2.63 Å beneath it as cut"]}, "method": {"name": "r²SCAN+rVV10 on a slab, with HSE06 for the band edges that are marked so", "program": "dft", "known_error": "Magnets with a gap are untested, and on ten faces of other crystals ionisation energies were on average 0.8 eV too low in r²SCAN and 0.4 eV off in HSE06, and up to 1.7 and 1.1 too low."}, "notes": ["The slab was started in the crystal's magnetic order, and no other was tried at the face.", "The band edges are the crystal's own, and leave out the face's states in the gap, which either side may hold.", "Layers, chains or molecules can stay where the learned potential left them, with forces under the limit, so the outer atoms' moves are unsure.", "The moments are sizes, for each element's outermost atoms, however deep those lie. Each is within a sphere whose radius is about 0.4 of its atom's shortest bond, so a change in that bond at the face changes the value by that alone.", "The cut isn't flat, but goes round some atoms.", "The cut breaks 0.8 N–Mn (2.30 Å) bonds per nm², besides 3.2 H···O (1.70 to 1.87 Å) hydrogen bonds, for the two new faces together.", "The slab's two sides differ, so its energy and stress are their means, and any pair of numbers is in the order of the terminations.", "The slab's atoms weren't shaken in DFT, so any distortion that orders the orbitals at the face may have been missed. In our tests with a U on six faces whose ions have a choice of orbitals, shaking lowered two surface energies, by 12 and 23%.", "The slab is bare and stoichiometric. A learned potential (PET-OMat) chose its cut and starting positions, from which r²SCAN+rVV10 relaxed it, with its middle held. A reconstruction may have been missed.", "The remaining notes are on the crystal's structure and ground state.", "Without a U, the gap in r²SCAN+rVV10 of a compound with moments on an open d shell can be several times too narrow.", "r²SCAN+rVV10 can choose the wrong magnetic order, or give one to a crystal that really has none."], "caution": "Some of these results are doubtful; see the notes after them.", "values": {"mean_surface_energy_J_per_m2": 0.27, "ionisation_energy_eV": [4.73, 4.95], "electron_affinity_eV": [3.95, 4.17], "ionisation_energy_hse06_eV": [6.02, 6.22], "electron_affinity_hse06_eV": [3.63, 3.83], "filled_surface_states_above_valence_top_eV": 0.11, "empty_surface_states_below_conduction_bottom_eV": 0.14, "mean_tensile_surface_stress_averaged_over_directions_N_per_m": 0.3, "outer_atoms_move_out_from_slab_middle_A": [{"H": 0.18}, {"O": -0.22, "H": {"least": -0.34, "greatest": 0.54}}], "moment_within_spheres_of_topmost_atoms_μB": [{"Mn": 4.21}, {"Mn": 4.13}], "their_moment_within_spheres_in_the_crystal_μB": [{"Mn": 4.22}, {"Mn": 4.22}]}, "structure": {"cell": {"a": 6.768, "b": 9.286, "c": 9.921, "alpha": 74.83, "beta": 89.73, "gamma": 76.76}, "sites": [["N", "2i", 0.0319, 0.8006, 0.199], ["N", "2i", 0.4138, 0.3769, 0.8531], ["H", "2i", 0.0147, 0.0572, 0.6683], ["H", "2i", 0.0389, 0.2547, 0.4584], ["H", "2i", 0.072, 0.4206, 0.2907], ["H", "2i", 0.0835, 0.6355, 0.0897], ["H", "2i", 0.1004, 0.8387, 0.819], ["H", "2i", 0.2383, 0.0178, 0.4441], ["H", "2i", 0.3086, 0.8829, 0.8403], ["H", "2i", 0.3475, 0.603, 0.8606], ["H", "2i", 0.3709, 0.963, 0.5859], ["H", "2i", 0.3776, 0.3427, 0.9595], ["H", "2i", 0.4031, 0.7015, 0.6099], ["H", "2i", 0.4538, 0.7714, 0.4133], ["H", "2i", 0.4789, 0.1533, 0.8376], ["Mn", "1a", 0, 0, 0], ["C", "2i", 0.0004, 0.8265, 0.3251], ["C", "2i", 0.0081, 0.562, 0.4374], ["C", "2i", 0.0131, 0.287, 0.5554], ["C", "2i", 0.0474, 0.5343, 0.3065], ["C", "2i", 0.0562, 0.6553, 0.1919], ["C", "2i", 0.3922, 0.5271, 0.7939], ["C", "2i", 0.4258, 0.579, 0.6547], ["C", "2i", 0.4668, 0.272, 0.7811], ["C", "2i", 0.4821, 0.4735, 0.5751], ["C", "2i", 0.5019, 0.3173, 0.641], ["O", "2i", 0.1295, 0.1538, 0.2739], ["O", "2i", 0.194, 0.8479, 0.8901], ["O", "2i", 0.2439, 0.0869, 0.0601], ["O", "2i", 0.2798, 0.9337, 0.5283], ["O", "2i", 0.3024, 0.3166, 0.109], ["O", "2i", 0.4892, 0.0644, 0.2443], ["S", "2i", 0.2912, 0.1556, 0.1725]], "relaxed_in": "r²SCAN+rVV10", "starting_structure": "a measured one from the Crystallography Open Database", "slab": {"atoms": 325, "thickness_A": 23.7, "surface_cell": {"a": 9.92, "b": 12.68, "gamma": 101.2}}}, "ground_state": {"method": "r²SCAN+rVV10", "program": "dft", "energy_above_hull_meV_per_atom": 169, "magnetic_order": "ferromagnetic", "kind_of_order_is_decided_in_this_method": false}, "notes_on_the_results": {"notes": ["Relaxing moves H atoms by up to 1.2 Å, so the values are of a face that has rearranged, and may no longer end as it was cut.", "Another cut of this face, which the learned potential puts about as low or lower, wasn't calculated to the end or failed a check.", "The remaining notes are on the crystal's structure and ground state.", "The magnetic order is undecided, since the lowest states are too close to rank with confidence."]}, "run_times": {"this_property": ["The learned potential PET-OMat, first guess at the structure, which DFT may not use (65 atoms): 29 s on 4 vCPUs (AMD EPYC).", "The learned potential PET-OMat, screening and relaxations of candidate slabs, 7 runs: from 9 s (at most 96 atoms) to 17 min (at most 200 atoms, 12 faces) on 16 vCPUs, summing to 46 min.", "r²SCAN+rVV10 relaxation in a fixed cell, 6 runs (spin-polarised, cell with vacuum): from 4.6 min (195 atoms, 8 k-points, 12 steps) to 50 min (325 atoms, 6 k-points, 21 steps) on 16 vCPUs, summing to 1.8 h.", "r²SCAN+rVV10 single point, 22 runs (spin-polarised): from 37 s (65 atoms, 63 k-points) to 15 min (195 atoms, 36 k-points, cell with vacuum) on 16 vCPUs, summing to 2.0 h.", "r²SCAN+rVV10 single point with band energies, 5 runs (spin-polarised): from 11 s (65 atoms, 12 k-points, bands at 1 k-point) to 18 min (325 atoms, 9 k-points, bands at 14 k-points, cell with vacuum) on 16 vCPUs, summing to 33 min.", "HSE06 single point with band energies (65 atoms, 12 k-points, bands at 2 k-points, spin-polarised): 51 s on 16 vCPUs (AMD EPYC).", "HSE06 single point, 2 runs (spin-polarised, cell with vacuum): 5.5 min (130 atoms, 6 k-points) and 12 min (195 atoms, 4 k-points) on 16 vCPUs (AMD EPYC).", "Together these used 86 vCPU-hours.", "These runs were for 6 cuts of its faces together."]}}